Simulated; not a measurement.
{"formula": "AgFe(SeO4)2", "space_group": "C2/m", "property": "band gap", "method": {"name": "HSE06, without phonons or spin–orbit coupling", "program": "dft", "known_error": "In our tests on 44 magnetic insulators of 3d metals, HSE06 missed the measured gap, mostly an edge of absorption, by 0.7 eV on average, and was usually too wide."}, "notes": ["Whether the gap is direct is judged in the zone of the magnetic cell, which is twice as large as the crystal's primitive cell and folds its bands.", "The remaining notes are on the crystal's structure and ground state.", "r²SCAN+U can choose the wrong magnetic order, or give one to a crystal that really has none."], "structure": {"cell": {"a": 8.275, "b": 5.476, "c": 7.268, "beta": 88.72}, "sites": [["Ag", "2a", 0, 0, 0], ["Fe", "2c", 0, 0, 0.5], ["Se", "4i", 0.3614, 0, 0.2785], ["O", "4i", 0.2358, 0, 0.4581], ["O", "4i", 0.28, 0, 0.0791], ["O", "8j", 0.0206, 0.2546, 0.7022]], "relaxed_in": "r²SCAN+U (U = 2.5 eV on Fe)", "starting_structure": "a calculated one, made by putting other elements into a structure from the Materials Project or the Crystallography Open Database and relaxing it with the learned potential PET-OMat"}, "values": {"band_gap_eV": 2.47, "gap_type": "direct", "least_direct_gap_eV": 2.47, "sizes_of_the_largest_moments_within_atomic_spheres_μB": {"Fe": 4.06}}, "ground_state": {"method": "r²SCAN+U", "program": "dft", "energy_above_hull_meV_per_atom": 0, "band_gap_eV": 1.33, "magnetic_order": "antiferromagnetic"}, "run_times": {"this_property": ["HSE06 single point with band energies (24 atoms, 30 k-points, bands at 8 k-points, spin-polarised): 68 s on 16 vCPUs (AMD EPYC)."]}}